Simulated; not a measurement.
{"reaction": "Si(iBu)(NMe2)3 → Si(NMe2)3 + iBu", "what": "Loss of iBu from tris(dimethylamino)(isobutyl)silane as a radical, in the gas", "ligands": {"iBu": "isobutyl", "NMe2": "dimethylamido"}, "about": "Each species is calculated as one uncharged molecule in vacuum, in its lowest form found, whatever its form in a real solid, liquid or vapour. Molecules are chosen to fill series, and some have never been made.", "series": ["Loss of iBu from M(iBu)(NMe2)3 as a radical, in the gas", "Loss of X from Si(NMe2)3X as a radical, in the gas", "Loss of iBu from Si(iBu)Z3 as a radical, in the gas"], "method": {"program": "The DFT code, in Gaussian basis sets, with all electrons and scalar relativity (X2C).", "structures": "Shapes, conformers and spins were searched with the learned potential OrbMol-v2. The lowest few of each spin were then relaxed in PBE0-D3(BJ), which also gave the harmonic vibrations. That used x2c-TZVPPall on C and H, and the energies' basis on other atoms.", "energies": "Single points on those structures, each with a search for lower electronic states, in x2c-TZVPPall (quadruple zeta from K on) with added diffuse functions, and with no counterpoise correction. Open shells are unrestricted, and so is a singlet where that lowers it. Each species has the spin that is lowest in ωB97M-V, which is the main method. ωB97M(2) is a double hybrid.", "CCSD(T)": "On restricted Hartree–Fock orbitals, in x2c-TZVPPall, plus MP2's change on going to x2c-QZVPPall with added diffuse functions. Hf to Hg instead have cc-pwCVTZ-PP and cc-pwCVQZ-PP, with core potentials. The valence is correlated, with any shells just under it, and the rest is frozen. It isn't extrapolated to a complete basis.", "thermal_terms": "An ideal gas at 1 bar, of rigid rotors with PBE0-D3(BJ)'s unscaled harmonic vibrations. The entropy of modes under about 100 cm⁻¹ is damped by Grimme's formula. Only one conformer counts, so entropies and free energies of floppy molecules are rough. All the methods share these terms, and the spin–orbit shift.", "charges_and_bond_orders": "Intrinsic charges and spin populations come from the DFT code's own form of intrinsic atomic orbitals, and bond orders are Wiberg–Mayer indices in similar orbitals.", "spin_orbit_coupling": "Only degenerate radicals' first-order lowering is counted, from their PBE0 orbitals, or for a free atom from the DFT code's built-in PBE atom."}, "check_against_measurements": "On 36 measured main-group bond enthalpies (nearly all to H, halogens or alkyls, and none of them to Ga or In), ωB97M-V is off by a mean of 10 kJ/mol (3.1%), and passes the marks that were set beforehand. Its changes between like molecules are 18% off, and 40 of the 40 clear ones have the right sign. The other methods' mean errors are PBE0-D3(BJ) 4.7% on 39, r²SCAN-D4 5.4% on 39, ωB97M(2) 3.3%, CCSD(T) 3.3% on 38. Cases that the two ωB97M functionals were probably fitted to don't count for those.", "check_of_the_search": "Of 139 random reactions that were searched again, with 2.5 times the effort and other random starts, 0 of 263 species and 2 of 32 saddles came out over 4 kJ/mol lower. The largest fall in a barrier was 41 kJ/mol (13%). The reaction enthalpies moved by a mean of 0.1 kJ/mol (0.04%). That leaves out 1 whose repeat hadn't ended.", "products_less_reactants": {"enthalpy_at_298_K_kJ_per_mol": {"ωB97M-V": 382.7, "PBE0-D3(BJ)": 352.9, "r²SCAN-D4": 332.8, "ωB97M(2)": 378.7, "CCSD(T)": 372.9}, "agreement": "The 5 values agree on its sign. They span 50 kJ/mol, or 13% of ωB97M-V's.", "its_parts_kJ_per_mol": {"ωB97M-V electronic energy": 397.9, "spin–orbit shift": 0.0, "PBE0-D3(BJ) zero-point energy": -19.9, "heating to 298 K": 4.6}, "PBE0-D3(BJ)_entropy_at_298_K_J_per_mol_K": 226, "ωB97M-V_Gibbs_energy_at_1_bar_kJ_per_mol": {"298 K": 315, "500 K": 268, "700 K": 222}, "D3(BJ)_dispersion's_part_of_PBE0's_value_kJ_per_mol": 28.1}, "the_broken_bond_in_PBE0-D3(BJ)": {"ligand": "iBu", "distances_Å": {"Si–C": 1.878}, "bond_order": 0.83, "relaxed_force_constant_N_per_m": 273, "ligand's_intrinsic_charge_e": -0.3, "ligand's_Bader_charge_e": -0.71, "electronic_energy_to_part_the_unrelaxed_fragments_kJ_per_mol": 418, "their_relaxation_afterwards_kJ_per_mol": {"the rest": -9, "the ligand": -41}}, "ceilings_on_the_rate": {"method": "A rough ceiling, as no path was searched: the equilibrium constant, times the rate at which the two products would rejoin if every collision of hard spheres 5 Å across did so, and at most kT/h. A barrier to rejoining, a change of spin or the need to line up makes the real rate lower, perhaps by powers of ten. It's the forward rate alone, in the high-pressure limit, so a small molecule at a reactor's pressure can be far slower, and a surface far faster. The rates aren't checked against measurements, and an error of 10 kJ/mol changes one 8-fold at 300 °C. The methods share their entropies, whose error can be tenfold too, and isn't in the spread.", "200 °C": {"log10_of_the_rate_per_s": {"ωB97M-V": -20.5, "PBE0-D3(BJ)": -17.3, "r²SCAN-D4": -15.0, "ωB97M(2)": -20.1, "CCSD(T)": -19.5}, "spread_across_methods_in_powers_of_ten": 5.5, "in_ωB97M-V": {"set_by": "the products' parting", "ΔH_kJ_per_mol": 383, "log10_of_the_prefactor_of_exp(−ΔH/RT)_per_s": 21.7}}, "300 °C": {"log10_of_the_rate_per_s": {"ωB97M-V": -13.2, "PBE0-D3(BJ)": -10.5, "r²SCAN-D4": -8.6, "ωB97M(2)": -12.8, "CCSD(T)": -12.3}, "spread_across_methods_in_powers_of_ten": 4.5, "in_ωB97M-V": {"set_by": "the products' parting", "ΔH_kJ_per_mol": 382, "log10_of_the_prefactor_of_exp(−ΔH/RT)_per_s": 21.6}}, "400 °C": {"log10_of_the_rate_per_s": {"ωB97M-V": -8.0, "PBE0-D3(BJ)": -5.7, "r²SCAN-D4": -4.1, "ωB97M(2)": -7.7, "CCSD(T)": -7.2}, "spread_across_methods_in_powers_of_ten": 3.9, "in_ωB97M-V": {"set_by": "the products' parting", "ΔH_kJ_per_mol": 381, "log10_of_the_prefactor_of_exp(−ΔH/RT)_per_s": 21.6}}}, "species": [{"species": "Si(iBu)(NMe2)3", "name": "tris(dimethylamino)(isobutyl)silane", "formula": "C10H27N3Si", "spin": "singlet", "starts_relaxed": {"by the learned potential": 40, "by DFT, until clearly higher": 2}, "in_PBE0-D3(BJ)": {"bonds_to_the_centre": [{"ligand": "iBu", "count": 1, "distances_Å": {"Si–C": 1.878}, "bond_order": 0.83, "relaxed_force_constant_N_per_m": 273, "ligand's_intrinsic_charge_e": -0.3}, {"ligand": "NMe2", "count": 3, "distances_Å": {"Si–N": 1.729}, "bond_order": 0.82, "relaxed_force_constant_N_per_m": 384, "ligand's_intrinsic_charge_e": -0.37}], "angles_degrees": {"C–Si–N": [107, 117], "N–Si–N": [104, 105, 117]}, "centre's_charge_e": {"intrinsic": 1.4, "Bader": 3.07}, "dipole_moment_D": 0.38, "highest_filled_level_eV": -5.73, "orbital_gap_eV": 5.47, "zero_point_energy_kJ_per_mol": 976.2, "entropy_at_298_K_J_per_mol_K": 597, "strongest_harmonic_infrared_bands_[cm⁻¹,km/mol]": [[1021, 382], [1242, 207], [2971, 270], [2978, 337], [3010, 338]], "atoms_Å": "Si 0.000 0.000 0.000; C -3.877 -0.308 -1.594; C -2.842 0.015 -0.526; C -3.400 -0.281 0.858; C -1.537 -0.755 -0.769; H -4.107 -1.378 -1.593; H -3.514 -0.049 -2.592; H -4.810 0.235 -1.424; H -2.634 1.091 -0.579; H -2.668 -0.071 1.638; H -4.294 0.313 1.060; H -3.676 -1.337 0.936; H -1.372 -0.871 -1.846; H -1.647 -1.776 -0.383; C 1.306 -2.207 -1.097; N 1.242 -1.202 -0.068; C 2.520 -0.987 0.564; H 1.659 -3.161 -0.685; H 0.325 -2.383 -1.536; H 1.994 -1.932 -1.910; H 2.436 -0.238 1.352; H 3.286 -0.648 -0.148; H 2.889 -1.915 1.021; C 1.419 2.319 -0.429; N 0.304 1.492 -0.818; C -0.209 1.844 -2.115; H 1.779 2.039 0.562; H 1.131 3.379 -0.390; H 2.261 2.235 -1.131; H -1.067 1.229 -2.380; H -0.537 2.892 -2.133; H 0.545 1.727 -2.908; C 0.012 -0.557 2.719; N -0.096 0.423 1.669; C -0.563 1.698 2.147; H 0.357 -1.509 2.318; H 0.722 -0.234 3.492; H -0.953 -0.727 3.219; H -0.678 2.397 1.320; H -1.533 1.613 2.657; H 0.142 2.132 2.870"}}, {"species": "Si(NMe2)3", "name": "tris(dimethylamido)silicon", "formula": "C6H18N3Si", "spin": "doublet", "⟨S²⟩_in_ωB97M-V": 0.752, "starts_relaxed": {"by the learned potential": 32, "by DFT, until clearly higher": 1}, "in_PBE0-D3(BJ)": {"bonds_to_the_centre": [{"ligand": "NMe2", "count": 3, "distances_Å": {"Si–N": 1.728}, "bond_order": 0.89, "relaxed_force_constant_N_per_m": 370, "ligand's_intrinsic_charge_e": -0.33}], "angles_degrees": {"N–Si–N": [108, 110]}, "centre's_charge_e": {"intrinsic": 1.02, "Bader": 2.32}, "centre's_intrinsic_spin_population": 0.68, "dipole_moment_D": 0.96, "highest_filled_level_eV": -4.45, "orbital_gap_eV": 3.3, "zero_point_energy_kJ_per_mol": 650.1, "entropy_at_298_K_J_per_mol_K": 510, "strongest_harmonic_infrared_bands_[cm⁻¹,km/mol]": [[1016, 439], [1243, 182], [1325, 171], [2982, 630], [3016, 274]], "atoms_Å": "Si 0.000 0.000 0.000; C -2.294 -1.256 -1.024; N -1.234 -1.208 -0.052; C -1.082 -2.426 0.703; H -3.261 -1.434 -0.537; H -2.355 -0.309 -1.560; H -2.146 -2.060 -1.758; H -0.238 -2.343 1.391; H -0.901 -3.293 0.054; H -1.980 -2.638 1.297; C 0.064 0.941 -2.590; N -0.280 1.191 -1.214; C -0.769 2.521 -0.964; H -0.813 1.019 -3.247; H 0.477 -0.064 -2.700; H 0.816 1.653 -2.955; H -0.973 2.652 0.098; H -1.700 2.715 -1.516; H -0.042 3.284 -1.272; C 1.098 1.516 2.009; N -0.021 0.727 1.562; C -1.047 0.552 2.556; H 1.855 1.578 1.225; H 1.572 1.080 2.899; H 0.791 2.539 2.265; H -0.662 0.051 3.454; H -1.862 -0.047 2.151; H -1.459 1.520 2.874"}}, {"species": "iBu", "name": "isobutyl radical", "formula": "C4H9", "smiles": "[CH2]C(C)C", "spin": "doublet", "⟨S²⟩_in_ωB97M-V": 0.753}], "run_times": ["search over shapes, conformers and spins, with the learned potential OrbMol-v2, 3 runs (13 to 41 atoms): 25 to 462 s each on 4 vCPUs (AMD EPYC).", "PBE0-D3(BJ) relaxations and vibrations, in the DFT code, 2 runs (28 to 41 atoms): 95 to 341 s each on 16 vCPUs (AMD EPYC).", "single points in four functionals, with PBE0's charges and bond orders, in the DFT code, 2 runs (28 to 41 atoms): 55 to 266 s each on 16 vCPUs (AMD EPYC).", "PBE0-D3(BJ) relaxations and vibrations, in the DFT code (13 atoms): 43 s on 4 vCPUs (AMD EPYC).", "single points in four functionals, with PBE0's charges and bond orders, in the DFT code (13 atoms): 35 s on 4 vCPUs (AMD EPYC).", "CCSD(T) in a triple-zeta basis, and MP2 in a quadruple-zeta one, in the DFT code, 2 runs (28 to 41 atoms): 60 to 94 s each on one H200.", "CCSD(T) in a triple-zeta basis, and MP2 in a quadruple-zeta one, in the DFT code (13 atoms): 80 s on 8 vCPUs (AMD EPYC).", "PBE0-D3(BJ) single points of the two unrelaxed fragments, in the DFT code (28 atoms): 12 s on 16 vCPUs (AMD EPYC)."]}